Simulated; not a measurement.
{"material": "amorphous Ge₃₂As₂₈Se₄₀", "nominal_atomic_percent": {"As": 28.0, "Ge": 32.0, "Se": 40.0}, "how_its_cells_were_made": "A learned potential (a NEP) cooled 6 melts of about 100 atoms (starting temperature 1200 K) at 0.7 K/ps, under 0.3 GPa, and another, PET-MAD, annealed them. VASP, in r²SCAN+rVV10 without spin, then relaxed each glass's atoms and volume at 0 K. The melts were cooled under a load, which was chosen to bring six trial glasses near their measured densities. So fast a quench leaves more disorder than a real glass has, and the composition may really crystallise or unmix.", "cell": "Number 6 of 6. One cell's values scatter about the glass's.", "atoms_in_the_cell": {"As": 28, "Ge": 32, "Se": 40}, "structure": {"method": "A learned potential's quench, last relaxed in r²SCAN+rVV10 by our DFT code.", "cubic_cell_side_angstrom": 13.81, "positions_angstrom": {"As": [[8.68, 1.96, 4.93], [8.54, 0.32, 3.06], [10.6, 6.87, 7.64], [11.01, 9.14, 11.95], [8.15, 4.2, 1.67], [8.49, 8.12, 7.32], [10.05, 5.61, 1.0], [6.57, 4.18, 13.55], [10.94, 2.12, 5.97], [7.63, 6.05, 8.42], [1.9, 3.74, 4.87], [13.55, 4.63, 5.8], [10.64, 12.86, 3.28], [11.67, 13.45, 1.09], [1.01, 2.77, 2.8], [8.75, 7.52, 0.06], [8.63, 9.73, 11.46], [11.74, 9.18, 9.59], [2.75, 5.75, 3.65], [10.01, 12.12, 8.92], [11.49, 11.58, 12.14], [12.28, 11.56, 9.76], [1.8, 6.05, 1.4], [6.85, 7.61, 1.65], [4.13, 2.76, 8.74], [5.24, 5.92, 0.83], [9.2, 12.18, 11.32], [9.28, 4.87, 7.04]], "Ge": [[6.55, 12.41, 1.13], [11.48, 7.61, 5.45], [7.7, 0.47, 6.65], [3.22, 2.04, 1.98], [2.72, 8.45, 1.26], [5.69, 5.56, 7.04], [6.07, 11.65, 6.9], [2.98, 10.39, 8.16], [5.02, 5.03, 3.1], [4.5, 6.03, 10.29], [13.5, 1.39, 9.5], [7.63, 6.04, 12.29], [9.81, 10.45, 2.44], [0.73, 2.08, 12.94], [9.22, 2.0, 1.28], [8.77, 9.42, 4.6], [13.14, 10.67, 3.46], [10.78, 4.61, 12.67], [0.42, 0.54, 3.63], [8.6, 5.14, 4.6], [2.13, 7.85, 5.12], [3.72, 0.62, 12.93], [13.68, 6.8, 4.63], [8.66, 10.01, 9.01], [1.19, 13.49, 6.8], [5.22, 9.46, 1.17], [5.46, 0.47, 9.31], [11.46, 2.18, 12.51], [12.13, 0.21, 4.92], [2.03, 8.54, 11.31], [0.21, 8.32, 9.62], [13.3, 4.7, 10.32]], "Se": [[11.74, 3.8, 4.41], [0.81, 1.94, 7.29], [11.11, 9.95, 5.55], [12.78, 5.93, 12.27], [0.88, 9.45, 7.58], [0.26, 6.14, 8.62], [9.05, 1.41, 12.79], [5.35, 0.05, 6.3], [9.28, 5.13, 10.87], [5.32, 11.01, 13.22], [1.83, 9.57, 3.26], [5.2, 2.65, 3.18], [0.17, 13.04, 1.62], [7.9, 1.23, 8.86], [11.67, 3.18, 9.53], [12.81, 12.53, 6.65], [13.39, 6.35, 2.24], [5.83, 10.83, 2.99], [5.38, 3.84, 10.47], [3.66, 13.58, 1.39], [11.93, 9.61, 1.69], [2.24, 13.26, 4.69], [1.68, 0.0, 11.92], [3.76, 6.53, 8.05], [8.89, 11.45, 0.54], [5.4, 3.25, 6.75], [1.32, 9.51, 13.37], [8.22, 11.94, 5.92], [5.79, 0.47, 11.96], [6.28, 6.37, 4.78], [1.24, 3.09, 10.67], [2.63, 6.29, 11.76], [6.54, 11.28, 9.19], [3.82, 9.77, 10.3], [6.15, 7.55, 11.15], [3.22, 2.97, 13.56], [4.41, 10.06, 6.24], [9.82, 7.19, 3.78], [11.67, 2.09, 1.43], [2.55, 12.71, 8.57]]}}, "density": {"method": "The volume that VASP's r²SCAN+rVV10 gave after the learned potential's quench.", "known_error": "It was about 4% under the measured density in 32 chalcogenide glasses and films.", "g_per_cm3": 4.78}, "thermal_conductivity": {"method": "Calculated by the harmonic theory of Allen and Feldman, in r²SCAN+rVV10 without spin, by our plane-wave PAW DFT code. That relaxed the cell's atoms again at its volume, to 0.003 eV/Å, and found its force constants by perturbation theory, at 300 eV and Γ. They were interpolated to 4×4×4 wavevectors, with the long-ranged forces of the Born charges. A mode's diffusivity sums its couplings to the others by the heat flux, and we gave that sum's delta function a Gaussian's standard deviation of 0.44 meV, which is four spacings of the lower half of the modes. The modes have Bose–Einstein statistics, and the structure is frozen at every temperature. Anharmonicity, the long free paths of sound waves, any electrons' heat and a film's interfaces are left out.", "known_error": "It usually reads low, and it failed its check on changes. For about 35 chalcogenide glasses and films at room temperature, it gave a median of about 0.75 of the measured value, and 0.6 to 1.15 for eight in ten. Most bulk selenides read about 0.7, as did Ge₂Sb₂Te₅, the best-measured film, while one laboratory's films and two Te-rich glasses mostly read high. It followed the changes among bulk Ge–Ga–Se glasses, but among like tellurides it did worse than assuming none. Other temperatures are unchecked, and many such glasses soften or crystallise below 600 K.", "at_300_k_w_per_m_k": 0.188, "along_x_y_and_z_at_300_k_w_per_m_k": [0.205, 0.174, 0.184], "by_temperature_w_per_m_k": {"100 K": 0.167, "150 K": 0.179, "200 K": 0.184, "250 K": 0.186, "300 K": 0.188, "400 K": 0.189, "500 K": 0.19, "600 K": 0.19}}, "dielectric_response": {"method": "Perturbation theory in r²SCAN+rVV10 by our DFT code, on one shifted k-point, with the ions' part from the harmonic modes at Γ. One soft mode can dominate that part in a cell.", "known_error": "These weren't checked against measurements, and defect levels in a quenched cell's gap can inflate them. In 99 chalcogenide cells the electronic constant was a median 6% above that of a method in VASP, and the static one 9%. In this cell, the program warned that the k-points may be too few for this response.", "electronic_dielectric_constant": 11.3, "static_dielectric_constant": 16.7, "mean_born_charges_e": {"As": 0.0, "Ge": 2.09, "Se": -1.68}}, "run_times": ["r²SCAN+rVV10 relaxation, perturbation theory with a field and Allen–Feldman sums in our DFT code (100 atoms): 987 s on 16 vCPUs (AMD EPYC)."]}